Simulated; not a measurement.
{"formula": "AgFeOSe", "space_group": "P4/nmm", "property": "effective masses", "method": {"name": "r²SCAN without spin–orbit coupling or phonons, as the bare bands' conductivity masses, averaged over each edge's carriers at 300 K", "program": "The DFT code and BoltzTraP2 26.3.1", "known_error": "Our tests don't cover masses that fail their checks, or that are from a gap under 0.1 eV."}, "notes": ["The remaining notes are on the crystal's structure and ground state.", "r²SCAN can choose the wrong magnetic order, or give one to a crystal that really has none."], "caution": "Some of these results are doubtful; see the notes after them.", "structure": {"origin_choice": 2, "cell": {"a": 3.813, "c": 9.371}, "sites": [["Ag", "2c", 0.25, 0.25, 0.3593], ["Fe", "2c", 0.25, 0.25, 0.9295], ["O", "2a", 0.75, 0.25, 0], ["Se", "2c", 0.25, 0.25, 0.6772]], "relaxed_in": "r²SCAN", "starting_structure": "a calculated one from the Open Quantum Materials Database"}, "values": {"electron_mass_mₑ": null, "hole_mass_mₑ": null}, "ground_state": {"method": "r²SCAN", "program": "dft", "energy_above_hull_meV_per_atom": 63, "magnetic_order": "antiferromagnetic"}, "notes_on_the_results": {"notes": ["Carrier masses, by BoltzTraP2 on the DFT code's bands in r²SCAN without spin–orbit coupling, whose gap is 0.06 eV. They are averaged over the carriers in all of a band edge's valleys at 300 K, with one relaxation time, and over magnetic domains. The figures in these notes are only a guide, and aren't given as values.", "Electrons: 1.60 mₑ in the ab plane and 4.14 along c, with a harmonic mean of 2.02. Their density-of-states mass, with all bands and valleys, is 1.98 mₑ. At the edge's own wavevector, the next band of its spin lies 0.44 eV higher. Among the states within 0.1 eV of the edge, that vertical distance falls to about 0.16 eV.", "Holes: 1.03 mₑ in the ab plane and 12.8 along c, with a harmonic mean of 1.48. Their density-of-states mass, with all bands and valleys, is 3.52 mₑ. At the edge's own wavevector, the next band of its spin lies 0.02 eV lower. Among the states within 0.1 eV of the edge, that vertical distance falls to zero.", "The magnetic cell is twice as large as the crystal's primitive cell. That folds the bands, so the next band can be the same one, brought from another wavevector.", "With a gap under 0.1 eV the masses are unsure, since a slight error in the levels could close it, or change a light mass greatly.", "The remaining notes are on the crystal's structure and ground state.", "The crystal's relaxation began in space group Aem2 with 8 atoms in the primitive cell, and ended within 0.03 Å of the higher symmetry of space group P4/nmm.", "Without a U, the gap in r²SCAN of a compound with moments on an open d shell can be several times too narrow."]}, "run_times": {"this_property": ["r²SCAN single point with band energies, 7 runs (16 atoms, 336 k-points, spin-polarised): from 26 s (bands at 1 k-point) to 2.3 min (bands at 320 k-points) on 16 vCPUs (AMD EPYC), summing to 8.8 min.", "BoltzTraP2, band interpolation and Boltzmann transport (16 atoms, 16 bands, 527 irreducible k-points): 19 s on 4 vCPUs (AMD EPYC).", "Together these used 2.4 vCPU-hours."]}}